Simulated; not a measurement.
{"film": "amorphous In–Ga–Zn oxide (In:Ga:Zn = 1:3:2)", "defect": "one added H", "method": "Plane-wave PAW DFT in VASP 6.6.1, with the potentials In_d, Ga_d_GW, Zn, O and H, at 450 eV, in a periodic amorphous cell of about 72 metal atoms, made self-consistent at the one k-point (¼, ¼, ¼). Each run begins with a rough one in PBEsol, which in a charged cell gives a BRMIX warning, as it starts from neutral atoms. Every run is a single point at a structure that r²SCAN relaxed in our DFT code, in a cell that a learned potential had quenched. A defect's structure is a minimum from a search about one site. It needn't be the lowest there, nor its charge the stable one. The cell has one defect for about 100 O, and a uniform background cancels any charge. Its O are matched to the perfect film's by the least movement, which also names any vacant site, and a distance from the defect is from the nearest of that site and its H. r²SCAN and LAK are meta-GGAs, and HSE06 is a screened hybrid. A quadrupole coupling, as NMR sees it, is C_Q = eQV_zz/h, where V_zz is the largest principal value in size of the electric field gradient at the nucleus, with the atoms at rest and no spin. η is that tensor's asymmetry, from 0 to 1, and near 1 the sign of C_Q means little. Q is 2.85783 for ²H, −25.58 for ¹⁷O, 772 for ¹¹⁵In, 107 for ⁷¹Ga and 122 for ⁶⁷Zn, in mb (Pyykkö, Mol. Phys. 116, 1328, 2018), the last good to 8%. The cores are frozen, so their polarisation is left out. The atoms described are any H, any hydroxyl's O, the nearest metal to any H on metal and, where electrons are trapped, the nearby metal or pair of metals whose spheres gain most s electrons in r²SCAN. Beside an H, those must also match the metals that hold the electrons in our DFT code. If that leaves no O or no metal, the most changed one is added, which is that within 4 Å whose 1s level the defect moves most, up or down. In, Ga and Zn count as bonded to O within 2.65, 2.35 and 2.5 Å, and to H within 2.45, 2.2 and 2.25, and H to O within 1.3.", "film's_making": "The film is modelled by 8 cubic, periodic and stoichiometric cells of 168 atoms, with no surface and no hydrogen of their own. A learned potential cooled each from a melt, at 10 K/ps from 1,900 to 700 K, at no pressure. r²SCAN relaxed the cells to zero pressure, though a cube keeps a shear stress of about 1 GPa, and aged them: it put a vacancy (neutral, and +2) or a proton at each O, or a hydride beside each metal atom, relaxed, undid that and relaxed again, and kept any form that was over 0.04 eV lower with no O–O or metal–metal bond. A wider search can still find lower ones. A sputtered or ALD film isn't made so, and its structure may differ.", "known_errors": "Against PySCF's r²SCAN with all electrons in 11 small molecules, the gradients at In, Ga and Zn were on average 10 to 12% too small with the usual potentials, and 2 to 4% with semicore ones, which free the next s and p shells. With either they were about 4% too small at O, and 3% too large at H. In four cells of amorphous InGaZnO₄, semicore potentials raised In's by 10%, Ga's by 9% and Zn's by 4%. No value here is corrected for that. In five defects' cells with the usual potentials, a cutoff of 600 eV or four k-points moved an element's in r²SCAN by under 1% on average. No larger cell was tried, and no second code has repeated a film.", "lab_check": "Against seven measured couplings of Zn, Ga and O in crystalline oxides and hydroxides, r²SCAN's median miss was 20%, which misses our bar of 15%, LAK's 20% and HSE06's 18%. r²SCAN's were 20 to 26% too small at three Ga, 43% at the one Zn, and up to 17% too large at three O. With semicore potentials, which we tried afterwards, its median miss was 18%. We found none at In or H, or in a film.", "series": "Quadrupole couplings: added H atoms in amorphous In–Ga–Zn oxide (In:Ga:Zn = 1:3:2)", "cell": {"name": "cell 5, site 165, from a later search", "atoms_with_no_defect": "In12 Ga36 Zn24 O96", "side_Å": 12.89, "film's_density_g/cm³": 5.48}, "charge": "+1", "hydrogen_is": "a hydroxyl", "atoms_within_4_Å_of_the_defect_or_described_below,_by_their_numbers_in_this_cell,_xyz_in_Å": "H 168: 0.00 0.00 0.00; O 140: 0.19 -0.92 0.23; O 165: -0.50 2.19 -0.10; Ga 32: -0.42 -2.02 -1.17; Zn 58: 0.29 1.98 1.71; O 76: 1.75 0.71 2.17; O 162: -1.84 -1.02 -2.02; In 6: 0.07 -0.94 2.82; Ga 36: 0.26 2.58 -1.76; O 152: -0.80 0.95 3.09; Zn 66: 3.18 0.21 0.98; Ga 44: -2.37 2.53 -0.09; O 77: -0.67 1.61 -3.03; O 95: -1.71 -3.09 -0.37; O 118: 3.19 -1.57 0.16; Ga 41: -2.19 0.61 -2.75; O 142: -3.18 1.25 -1.24; O 130: 1.92 2.07 -2.38; Ga 34: 2.17 -2.86 0.92; O 149: 0.57 -2.43 -2.75; O 154: -1.76 -2.09 2.58; O 166: 1.05 -3.60 -0.39; O 128: 1.34 -2.54 2.53; Zn 68: -3.25 -1.85 -0.87", "nuclei": [{"nucleus": "²H of atom 168", "is": "a hydroxyl's H", "neighbours_(and_how_many_O_each_metal_has)": "nearest O at 0.968 and 2.25 Å; its O has Ga at 1.88 Å (5 O), In at 2.59 Å (6 O)", "C_Q_MHz": {"r²SCAN": 0.294, "LAK": 0.294, "HSE06": 0.295}, "η": {"r²SCAN": 0.09, "LAK": 0.09, "HSE06": 0.09}}, {"nucleus": "¹⁷O of atom 140", "is": "a hydroxyl's O", "neighbours_(and_how_many_O_each_metal_has)": "Ga at 1.88 Å (5 O), In at 2.59 Å (6 O); H at 0.968 Å", "from_the_defect_Å": 0.97, "in_the_perfect_film": "Ga at 1.81 Å (4 O), Ga at 1.82 Å (4 O)", "moved_from_there_Å": 1.14, "in_the_perfect_film_in_r²SCAN": {"C_Q_MHz": -5.16, "η": 0.99}, "C_Q_MHz": {"r²SCAN": 7.32, "LAK": 7.08, "HSE06": 7.46}, "η": {"r²SCAN": 0.86, "LAK": 0.95, "HSE06": 0.85}}, {"nucleus": "⁷¹Ga of atom 36", "is": "the most changed metal within 4 Å", "neighbours": "O at 1.85, 1.85, 1.85 and 1.87 Å; nearest metal Zn at 3.10 Å", "from_the_defect_Å": 3.13, "in_the_perfect_film": "O at 1.82, 1.85, 1.86 and 1.87 Å; nearest metal Ga at 3.09 Å", "moved_from_there_Å": 1.34, "in_the_perfect_film_in_r²SCAN": {"C_Q_MHz": 14.6, "η": 0.87}, "C_Q_MHz": {"r²SCAN": 10.3, "LAK": 10.3, "HSE06": 10.6}, "η": {"r²SCAN": 0.44, "LAK": 0.45, "HSE06": 0.48}}], "other_atoms_within_4_Å": {"columns": "the atom (and its neighbours), its distance from the defect in Å, C_Q in MHz in the perfect film in r²SCAN, the same here in r²SCAN, LAK and HSE06, and η here in r²SCAN", "rows": ["O 165 (Ga2Zn) 2.25 5.95 5.66 5.22 5.85 0.39", "Ga 32 (5 O, was 4 O) 2.37 18.5 13.4 13.5 13.7 0.98", "Zn 58 (4 O) 2.63 18.3 14.5 15.0 14.7 0.47", "O 76 (InGaZn2) 2.87 2.08 1.69 1.55 1.80 0.51", "O 162 (Ga2Zn) 2.91 4.47 5.07 4.76 5.22 0.82", "In 6 (6 O, was 5 O) 2.98 -272 -316 -315 -333 0.67", "O 152 (InZn3) 3.33 -2.62 -2.35 -2.13 -2.56 0.62", "Zn 66 (4 O) 3.33 31.6 32.2 32.9 32.6 0.46", "Ga 44 (4 O) 3.47 12.8 12.2 12.2 12.9 0.96", "O 77 (Ga2Zn) 3.50 4.77 5.24 4.79 5.46 0.09", "O 95 (Ga2Zn) 3.55 -4.68 -3.68 -3.48 -3.86 0.80", "O 118 (Ga2Zn) 3.56 5.46 5.66 5.21 5.86 0.39", "Ga 41 (4 O) 3.57 -19.8 -20.7 -20.6 -21.5 0.54", "O 142 (Ga3) 3.63 5.74 5.83 5.45 6.03 0.11", "O 130 (InGa2) 3.69 4.40 4.65 4.34 4.83 0.93", "Ga 34 (4 O) 3.71 -13.5 -15.4 -15.4 -16.0 0.67", "O 149 (Ga2Zn) 3.72 3.76 3.94 3.64 4.10 0.53", "O 154 (InGaZn) 3.76 5.87 5.93 5.49 6.16 0.45", "O 166 (Ga3Zn, was Ga2Zn) 3.77 3.98 2.93 2.78 3.04 0.75", "O 128 (In2Ga) 3.83 5.79 5.61 5.13 5.90 0.13", "Zn 68 (4 O) 3.84 24.5 19.4 19.8 19.8 0.66"]}, "run_times": ["r²SCAN ground state, with core levels and field gradients, in VASP, 2 runs (168 to 169 atoms): 500 to 504 s each on 16 vCPUs (Intel Xeon).", "LAK ground state, with core levels and field gradients, in VASP (169 atoms): 790 s on 16 vCPUs (Intel Xeon).", "HSE06 ground state, with core levels and field gradients, in VASP (169 atoms): 3,477 s on 16 vCPUs (Intel Xeon)."]}